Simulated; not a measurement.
{"formula": "BaS2", "space_group": "Immm", "property": "phonon spectrum", "method": {"name": "harmonic phonons by finite displacements in r²SCAN+rVV10", "program": "Our DFT code for the forces and phonopy 4.13 for the interpolation, with our own scripts for the force constants and sums", "known_error": "In our tests of r²SCAN, 11 of 136 crystals with a measured structure had an imaginary mode, and in 7 crystals whose lowest mode was at 20i to 73i cm⁻¹, VASP's lay within 9 cm⁻¹ of it."}, "notes": ["The LO–TO splitting is from Born charges and ε∞ found by perturbation theory in our DFT code with r²SCAN.", "The zone's boundary is listed only where a wave doubles the cell.", "A negative frequency is an imaginary one.", "Wavevectors q are in the reciprocal axes of the conventional cell.", "The remaining notes are on the crystal's structure and ground state.", "The gap in r²SCAN+rVV10 is typically 20 to 30% too narrow, by our tests."], "caution": "Some of these results are doubtful; see the notes after them.", "values": {"has_imaginary_modes": true, "most_imaginary_frequency_cm-1": -11, "most_imaginary_at": "q = (0, 1/4, 0)", "highest_frequency_cm-1": 489, "optical_frequencies_at_gamma_cm-1": [99, 146, 151, 156, 165, 485], "frequencies_at_zone_boundary_cm-1": {"q = (0, 1/2, 1/2)": [30, 86, 87, 98, 137, 142, 149, 193, 484], "q = (1/2, 0, 1/2)": [44, 70, 116, 144, 148, 172, 174, 176, 488], "q = (1/2, 1/2, 0)": [45, 48, 92, 140, 142, 159, 178, 187, 489], "q = (0, 0, 1)": [55, 65, 72, 75, 111, 126, 167, 176, 486]}, "dispersion_cm-1": {"(ζ, 0, 0)": {"ζ = 0": [0, 0, 0, 146, 148, 151, 156, 165, 485], "ζ = 1/6*": [-4, 10, 39, 146, 150, 157, 159, 171, 486], "ζ = 1/4*": [10, 16, 54, 146, 153, 158, 166, 177, 487], "ζ = 1/2": [36, 41, 81, 144, 152, 154, 180, 191, 488], "ζ = 3/4*": [52, 64, 80, 111, 130, 142, 172, 180, 488], "ζ = 1": [55, 65, 72, 75, 111, 126, 167, 176, 486]}, "(0, ζ, 0)": {"ζ = 0": [0, 0, 0, 99, 146, 156, 165, 215, 485], "ζ = 1/4": [-11, 33, 65, 97, 141, 159, 160, 204, 485], "ζ = 1/2": [24, 56, 87, 106, 130, 148, 167, 179, 484], "ζ = 3/4*": [58, 69, 70, 91, 117, 133, 169, 174, 485], "ζ = 1": [55, 65, 72, 75, 111, 126, 167, 176, 486]}, "(0, 0, ζ)": {"ζ = 0": [0, 0, 0, 99, 146, 151, 165, 233, 485], "ζ = 1/4*": [17, 31, 72, 96, 140, 154, 154, 223, 485], "ζ = 1/2": [36, 52, 83, 115, 129, 133, 160, 192, 485], "ζ = 3/4*": [55, 62, 70, 99, 117, 127, 165, 178, 486], "ζ = 1": [55, 65, 72, 75, 111, 126, 167, 176, 486]}}, "density_of_states": {"bin_width_cm-1": 25, "percent_of_modes": [1, 7, 13, 10, 10, 19, 14, 13, 1, 0, 0, 0, 0, 0, 0, 0, 0, 0, 0, 11], "percent_imaginary": 0.1}, "mean_frequency_cm-1": null, "zero_point_energy_meV_per_atom": null, "vibrational_entropy_J_per_K_mol_atoms": null, "isochoric_heat_capacity_J_per_K_mol_atoms": null}, "measured": ["Measured on BaS2 (C2/c): highest zone-centre phonon 474 cm⁻¹ (nanostructure, Raman)."], "structure": {"cell": {"a": 5.315, "b": 5.622, "c": 6.036}, "sites": [["Ba", "2a", 0, 0, 0], ["S", "4f", 0.3015, 0.5, 0]], "relaxed_in": "r²SCAN+rVV10", "starting_structure": "a calculated one from the Alexandria database"}, "ground_state": {"method": "r²SCAN+rVV10", "program": "our DFT code", "energy_above_hull_meV_per_atom": 49, "magnetic_order": "none"}, "notes_on_the_results": {"notes": ["The force constants are from frozen waves at 18 distinct wavevectors, on a superlattice that is at least 19 Å across. One more wave was calculated, where the interpolation was imaginary.", "There are imaginary modes at 1 of the 19 wavevectors that were calculated. The lowest calculated mode is 11i cm⁻¹ at q = (0, 1/4, 0). It has 69% of its kinetic energy on Ba and 31% on S, and moves the atoms mostly along a. So the crystal would probably distort at 0 K, unless zero-point motion prevents it. Heat can make such a structure stable, which harmonic phonons can't show.", "The optical frequencies at Γ are without the shift of the longitudinal modes, which takes none above the highest.", "The sums over the modes don't count as values, since they need every mode to be real. With every imaginary mode taken as a real one of the same size, the sums over the zone give a mean frequency of 161 cm⁻¹, a zero-point energy of 29.9 meV per atom, and at 298 K an entropy of 38.1 and a heat capacity of 23.3 J/(K·mol of atoms). The lowest gap in the spectrum runs from 233 to 483 cm⁻¹.", "The dispersion's lines are in the reciprocal axes of the conventional cell, and run from Γ up to the wave that doubles the primitive cell. A point with * is interpolated, which is least sure for the lowest branches, and can make a real mode imaginary. At ζ = 0 the longitudinal modes have their shift for that direction. Here the interpolation may well make the lowest modes too soft.", "The remaining notes are on the crystal's structure and ground state.", "Another structure of this formula, a measured one (COD 2106695) in space group C2/c, lies 43 meV per atom below the crystal."]}, "run_times": {"this_property": ["Our DFT code, r²SCAN+rVV10 single point, 19 runs: from 13 s (3 atoms, 256 k-points) to 35 s (6 atoms, 128 k-points) on 4 vCPUs (Intel Xeon), summing to 9.0 min.", "Our DFT code, r²SCAN+rVV10 single point, 43 runs: from 6 s (12 atoms, 4×4×4 k-mesh) to 49 s (24 atoms, 32 k-points) on 16 vCPUs, summing to 9.8 min.", "Our DFT code, r²SCAN DFPT permittivity and Born charges with their ground state (3 atoms, 192 k-points, 9×9×9 k-mesh for the density and further k-points of its own for the field's response): 80 s on 4 vCPUs (Intel Xeon).", "phonopy, phonon spectrum and thermal properties from given force constants (3 atoms): 2 s on 4 vCPUs (AMD EPYC).", "phonopy, phonon density of states from given force constants (3 atoms): 1 s on 4 vCPUs (AMD EPYC).", "phonopy, phonon dispersion from given force constants (3 atoms): 1 s on 4 vCPUs (AMD EPYC).", "Together these used 3.3 vCPU-hours."]}}